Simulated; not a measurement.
{"formula": "C6H7N3O", "space_group": "C2/c", "property": "spin–orbit splittings at the band edges", "method": {"name": "r²SCAN with spin–orbit coupling", "program": "dft", "known_error": "In our tests on 11 semiconductors with no atom heavier than tellurium, r²SCAN's split-off energies were typically 5% under the measured ones (in Carrier and Wei, arXiv:cond-mat/0403409), while its gaps are usually too narrow, and its spin splittings have had only one test against measurement (Sakano et al., arXiv:1205.3005)."}, "notes": ["The bands, and so the gap, were made self-consistent with spin–orbit coupling, with no atom moved.", "The crystal has an inversion, which with time reversal keeps every level twofold, so no band's spins are split.", "Coordinates of k are in the reciprocal axes of the conventional cell.", "The remaining notes are on the crystal's structure and ground state.", "In a crystal of molecules, the gap in r²SCAN+rVV10 was typically 35 to 45% narrower than by G₀W₀ in our tests."], "structure": {"cell": {"a": 20.957, "b": 4.62, "c": 12.66, "beta": 104.74}, "sites": [["C", "8f", 0.0492, -0.0007, 0.3943], ["C", "8f", 0.0981, 0.1659, 0.8678], ["C", "8f", 0.1231, 0.2305, 0.5328], ["C", "8f", 0.1334, 0.4477, 0.6209], ["C", "8f", 0.1629, 0.1239, 0.9275], ["C", "8f", 0.1756, 0.0749, 0.5119], ["H", "8f", -0.002, 0.0315, 0.8503], ["H", "8f", 0.0381, 0.4048, 0.0759], ["H", "8f", 0.0857, 0.3241, 0.8026], ["H", "8f", 0.0917, 0.234, 0.1861], ["H", "8f", 0.2026, 0.2452, 0.9078], ["H", "8f", 0.2252, 0.1118, 0.5613], ["H", "8f", 0.2375, 0.2158, 0.2821], ["O", "8f", 0.1918, 0.3001, 0.2607], ["N", "8f", 0.0607, 0.1967, 0.4739], ["N", "8f", 0.0806, 0.4062, 0.1358], ["N", "8f", 0.1928, 0.4873, 0.6822]], "relaxed_in": "r²SCAN+rVV10", "starting_structure": "a measured one from the Crystallography Open Database"}, "values": {"r²SCAN_gap_without_the_coupling_eV": 2.72, "r²SCAN_gap_with_the_coupling_eV": 2.72, "valence_top_at": "near k = (0.17, 0.5, 0)", "conduction_bottom_at": "zone-boundary point k = (1, 0, 0)", "valence_spin_splitting_meV": 0, "valence_spin_splitting_coefficient_α_eV_Å": 0, "conduction_spin_splitting_meV": 0, "conduction_spin_splitting_coefficient_α_eV_Å": 0}, "ground_state": {"method": "r²SCAN+rVV10", "program": "dft", "energy_above_hull_meV_per_atom": 268, "magnetic_order": "none"}, "notes_on_the_results": {"notes": ["Without the coupling, neither edge is a threefold level that lies clear of the other bands, so no split-off energy is given."]}, "run_times": {"this_property": ["r²SCAN single point, 2 runs (68 atoms): 8 s (25 k-points) and 23 s (81 k-points) on 16 vCPUs (Intel Xeon).", "r²SCAN single point with band energies, 3 runs (68 atoms, 25 k-points): from 22 s (bands at 58 k-points) to 23 s (bands at 11 k-points) on 16 vCPUs (Intel Xeon), summing to 67 s.", "r²SCAN+SOC single point with band energies (68 atoms, 25 k-points, with a search for the band edges over many further k-points): 44 s on 16 vCPUs (Intel Xeon).", "Together these used 38 vCPU-minutes."]}}